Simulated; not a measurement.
{"formula": "Ag2TiV2S6", "space_group": "C2/m", "property": "band gap", "method": {"name": "HSE06, without phonons or spin–orbit coupling", "program": "dft", "known_error": "In our tests on 44 magnetic insulators of 3d metals, HSE06 missed the measured gap, mostly an edge of absorption, by 0.7 eV on average, and was usually too wide."}, "notes": ["Whether the gap is direct is judged in the zone of the magnetic cell, which is twice as large as the crystal's primitive cell and folds its bands.", "HSE06 can open a false gap in a magnetic chalcogenide, pnictide or intermetallic compound of V, Cr, Fe, Co or Ni that is really a metal, or make a real gap far too wide: in one of our tests three times the measured one.", "The remaining notes are on the crystal's structure and ground state.", "r²SCAN can choose the wrong magnetic order, or give one to a crystal that really has none."], "caution": "The crystal's structure or ground state is in some doubt; see the notes after the results.", "structure": {"cell": {"a": 5.962, "b": 10.366, "c": 7.659, "beta": 105.99}, "sites": [["Ag", "4g", 0, 0.1748, 0], ["Ti", "2c", 0, 0, 0.5], ["V", "4h", 0, 0.3536, 0.5], ["S", "4i", 0.403, 0, 0.6985], ["S", "8j", 0.0985, 0.1714, 0.3198]], "relaxed_in": "r²SCAN", "starting_structure": "a calculated one from the Alexandria database"}, "values": {"band_gap_eV": 0.61, "gap_type": "direct", "least_direct_gap_eV": 0.61}, "ground_state": {"method": "r²SCAN", "program": "dft", "energy_above_hull_meV_per_atom": 20, "band_gap_eV": 0.12, "magnetic_order": "antiferromagnetic", "kind_of_order_is_decided_in_this_method": false}, "notes_on_the_results": {"notes": ["The remaining notes are on the crystal's structure and ground state.", "The magnetic order is undecided, since the lowest states are too close to rank with confidence.", "Calculated moments can open a gap as narrow as this crystal's in one that is really a metal, as r²SCAN's do in TaSe₂, though a real gap may also be wider."]}, "run_times": {"this_property": ["HSE06 single point with band energies, 2 runs (22 atoms, 24 k-points, spin-polarised): 2.4 min (bands at 5 k-points) and 3.6 min (bands at 8 k-points) on 16 vCPUs (AMD EPYC).", "PBEsol+U single point, 6 runs (22 atoms, 9 k-points, spin-polarised): 11 to 59 s each on 4 vCPUs (AMD EPYC), summing to 2.9 min.", "PBEsol+U search for the lowest filling of the orbitals (22 atoms, 9 k-points, spin-polarised, light settings): 2.5 min on 4 vCPUs (AMD EPYC).", "HSE06 single point with band energies (22 atoms, 24 k-points, bands at 8 k-points, spin-polarised): 8.4 min on 32 vCPUs (AMD EPYC).", "Together these used 6.5 vCPU-hours."]}}